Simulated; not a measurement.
{"formula": "Li3AlN2", "space_group": "Ia-3", "property": "point defect", "of": {"defect": "interstitial N"}, "method": {"name": "HSE06 supercell at one k-point, with the atoms held where r²SCAN left them after a search in PBEsol, and corrected for its size", "program": "VASP 6.6.1, with our DFT code for the band gap and the permittivities, and pydefect 0.10.1 for the correction", "known_error": "This sort of defect wasn't checked systematically, but donors' levels deeper than 0.1 eV were 0.3 eV from measured ones on average, and anion vacancies' 0.5 eV; it binds localised holes less deeply than our study in r²SCAN, by up to 2 eV in the widest gaps."}, "notes": ["VASP then ran HSE06 on six of the defect's structures and on the perfect cell, with the atoms held. Those are the states that were stable in r²SCAN or might become so, and the hybrid hasn't tested any other charge. The valence-band top is the perfect cell's highest level, moved by r²SCAN's step from its k-point to the true top, and the gap of 4.1 eV is HSE06's by our DFT code.", "Each charge's spin was chosen at a k-point that splits degenerate levels, and in PBEsol unless another came close there, so a higher one may be the true one. Only its likeliest places were calculated, so a lower one may have been missed. Only the nearest neighbours are listed, so longer bonds may be left out.", "The remaining notes are on the crystal's structure and ground state.", "The gap in r²SCAN is typically 20 to 30% too narrow, by our tests."], "caution": "Some of these results are doubtful; see the notes after them.", "structure": {"cell": {"a": 9.425}, "sites": [["Li", "48e", 0.1112, 0.1515, 0.3757], ["Al", "16c", 0.1154, 0.1154, 0.1154], ["N", "8a", 0, 0, 0], ["N", "24d", 0.217, 0, 0.25]], "relaxed_in": "r²SCAN", "starting_structure": "a measured one from the Crystallography Open Database"}, "values": {"host_band_gap_eV": 4.15, "stable_charges": [2, 1, 0, -1], "transition_levels": [{"charges": "+2/+1", "above_valence_band_eV": 0.41, "below_conduction_band_eV": 3.74}, {"charges": "+1/0", "above_valence_band_eV": 1.46, "below_conduction_band_eV": 2.69}, {"charges": "0/-1", "above_valence_band_eV": 2.69, "below_conduction_band_eV": 1.45}]}, "ground_state": {"method": "r²SCAN", "program": "our DFT code", "energy_above_hull_meV_per_atom": 0, "magnetic_order": "none"}, "notes_on_the_results": {"notes": ["Charges from +3 to −3 were calculated, in a supercell of 96 atoms whose images lie 9.4 Å apart. There, at one mean-value k-point, away from Γ, VASP relaxed 27 defect structures with PBEsol, and then, with r²SCAN, the best at each charge that the defect held. A relaxation stops, often at its first step in the second functional, once it is predicted to gain under 4 meV more in the first or 8 meV in the second, and that gain is counted. One that runs out of steps may have up to 50 meV left. The size correction (after Kumagai and Oba) uses a static permittivity of 9.0.", "As the Fermi level rises through the gap, the defect's charge goes from +2 to +1, then 0, then −1. (+2/+1) lies 0.41 eV above the valence-band top and 3.74 eV below the conduction-band bottom. (+1/0) lies 1.46 eV above the valence-band top and 2.69 eV below the conduction-band bottom. (0/−1) lies 2.69 eV above the valence-band top and 1.45 eV below the conduction-band bottom.", "Counting from the valence-band top, the study from r²SCAN's energies, in the same gap, has (+2/+1) at 0.64 eV; (+1/0) unsettled at 1.58 eV; (0/−1) at 2.80 eV. That study's energy at a charge of 0 isn't plain r²SCAN's, whose self-interaction tends to spread a carrier. The trapped hole's energy is taken from its orbital, as calculated in the same structure without that carrier.", "At a charge of −1, it has 1 N at 1.46 Å and 1 Li at 1.78 Å, and one N atom has moved 0.7 Å away from it. At a charge of 0, with one unpaired electron and 82% of the atoms' spin on two N, it has 1 N at 1.37 Å. At a charge of +1, with two unpaired electrons and 78% of the atoms' spin on two N, it has 1 N at 1.29 Å. At a charge of +2, with one unpaired electron and 76% of the atoms' spin on two N, it has 1 N at 1.21 Å.", "At a charge of +1, HSE06 leaves a force of 1.3 eV/Å, net of any in the perfect cell, on an atom, so that state might gain up to some tenths of an eV by relaxing. With self-interaction taken out, the study in r²SCAN traps a hole 2.80 eV from the valence-band top, at a charge of 0. Methods can differ by half an eV or more on such a carrier, even on one structure.", "In r²SCAN another spin lay about as low at a charge of +1. The hybrid wasn't run with that spin, so such a charge may be more stable than it seems here.", "HSE06 often makes so wide a gap too narrow, by a few tenths of an eV or, in the widest, by over 2 eV, so levels may lie further from one edge or both than is given, and one just inside the true gap may be missed."]}, "run_times": {"this_property": ["Our DFT code, r²SCAN single point (48 atoms, 3×3×3 k-mesh): 11 s on 4 vCPUs (Intel Xeon Platinum 8488C).", "Our DFT code, HSE06 single point with band energies (48 atoms, 3×3×3 k-mesh, bands at 2 k-points): 88 s on 16 vCPUs (Intel Xeon).", "Our DFT code, r²SCAN single point with band energies (48 atoms, 4×4×4 k-mesh, bands at 4 k-points): 7 s on 16 vCPUs (Intel Xeon).", "Our DFT code, r²SCAN DFPT Γ-point phonons, permittivity and Born charges with their ground state (48 atoms, 3×3×3 k-mesh, further k-points of its own for the field's response): 2.5 min on 4 vCPUs (Intel Xeon 6975P-C).", "pydefect, finite-size charge corrections, 41 runs: 2 to 3 s each on 4 vCPUs (AMD EPYC), summing to 84 s.", "Its runs, timed or not, include those on the perfect crystal, and the semilocal search for the defect's structures."]}}